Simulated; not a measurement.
{"formula": "Ca8Bi4H2O", "space_group": "I4/mmm", "property": "orbital make-up of the electronic states", "method": {"name": "r²SCAN+rVV10, with Löwdin's projections of the states", "program": "our DFT code", "known_error": "In our tests on 61 crystals, our DFT code and VASP agreed within 0.05 eV on a centre and 1 point on a share nine times in ten, but another choice of orbitals often changes a share by 10 to 60% of itself, and typically moves a centre by 0.1 eV, or by 0.3 for an early metal's d and 0.7 for a metal's p."}, "notes": ["Our DFT code projects the states on free atoms' orbitals, made orthogonal by Löwdin's method, and our own script averages over energy, so counts and shares are approximate.", "A shell's centre is the mean energy of the middle 80% of its filled states, over all its element's atoms, and its marks are the means around their 10% and 90% points. Its count includes its share of the bonds, so a formally empty shell has one too.", "What a shell has below the lowest energy that is counted, as in the 2s bands of N, O and F, is left out, so its count can be short.", "Energies are from the valence-band top, and states are counted down to −12 eV, or −17 for Bi 6s. A shell may have gaps between its marks, so its centre is a mean and needn't be a level. Weight in a distant band can pull a mark far out, and the centre too.", "The shares of the highest filled and the lowest empty state are means over any states that are degenerate with them. Those within 0.3 eV can differ, since a flatter band nearby can outweigh that state.", "The rest of the states lies in shells that aren't named, such as most elements' outer s, or in no orbital, as between the atoms. Most metals' empty p shells aren't projected on, so their neighbours' counts and shares take in part of that weight.", "The empty d shell of Ca is projected on for the shares, and not for the counts.", "The d shell of Ca is wide enough to take in part of the neighbours' states, so its weight in the filled states can be too high.", "These states are calculated without spin–orbit coupling, which would split Bi 6p.", "The remaining notes are on the crystal's structure and ground state.", "Without spin–orbit coupling, the gap in r²SCAN+rVV10 of a compound of Pb, Bi or Po can be far wider than the real one, as it is in PbTe and Bi₂Te₃.", "With spin–orbit coupling a gap in r²SCAN+rVV10 is usually too narrow, so it needn't be nearer the real one than the gap without."], "structure": {"cell": {"a": 4.672, "c": 34}, "sites": [["Ca", "4c", 0, 0.5, 0], ["Ca", "4d", 0, 0.5, 0.25], ["Ca", "4e", 0, 0, 0.0811], ["Ca", "4e", 0, 0, 0.3384], ["Bi", "4e", 0, 0, 0.1779], ["Bi", "4e", 0, 0, 0.432], ["O", "2a", 0, 0, 0], ["H", "4e", 0, 0, 0.2713]], "relaxed_in": "r²SCAN+rVV10", "starting_structure": "a calculated one, made by putting other elements into a structure from the Materials Project or the Crystallography Open Database and relaxing it with the learned potential PET-OMat"}, "values": {"filled_shells": {"Bi 6s": {"electrons_per_atom": 1.8, "centre_eV": -10.19, "lower_mark_eV": -10.4, "upper_mark_eV": -9.5}, "Bi 6p": {"electrons_per_atom": 4.9, "centre_eV": -1.57, "lower_mark_eV": -2.7, "upper_mark_eV": -0.7}, "O 2p": {"electrons_per_atom": 5.4, "centre_eV": -4.0, "lower_mark_eV": -4.5, "upper_mark_eV": -3.0}, "H 1s": {"electrons_per_atom": 1.6, "centre_eV": -4.44, "lower_mark_eV": -5.2, "upper_mark_eV": -1.7}}, "shares_within_0.3_eV_of_the_valence_band_top_percent": {"Bi 6p": 73, "Ca 3d": 15, "H 1s": 7, "O 2p": 2, "the rest": 3}, "shares_within_0.3_eV_of_the_conduction_band_bottom_percent": {"Ca 3d": 74, "Bi 6p": 8, "the rest": 17}, "shares_of_the_highest_filled_state_percent": {"Bi 6p": 73, "Ca 3d": 10, "H 1s": 10, "O 2p": 3, "the rest": 3}, "shares_of_the_lowest_empty_state_percent": {"Ca 3d": 74, "Bi 6p": 9, "O 2p": 1, "the rest": 17}}, "ground_state": {"method": "r²SCAN+rVV10", "program": "our DFT code", "energy_above_hull_meV_per_atom": 3, "magnetic_order": "none"}, "run_times": {"this_property": ["Our DFT code, r²SCAN+rVV10 single point with density of states, 2 runs (15 atoms, 6×6×6 k-mesh, 12×12×12 k-mesh for the density of states): 64 to 81 s each on 16 vCPUs (Intel Xeon).", "Of these, the runs added for the analysis of the shells (methods run: r²SCAN+rVV10) used 17 vCPU-minutes.", "Of these, the runs added for the analysis of the band edges (methods run: r²SCAN+rVV10) used 22 vCPU-minutes.", "A calculation may also rest on runs that weren't added for it."]}}